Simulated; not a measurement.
{"formula": "NaVI4", "space_group": "P-1", "property": "electric field gradients and quadrupole couplings", "method": {"name": "r²SCAN+U+rVV10 (U = 1 eV on V)", "program": "dft", "known_error": "In our tests on 74 crystals, none a known magnet or with a U, 83 quadrupole couplings lay typically 10% from the measured ones, but small ones can be far off, and in four salts with nearly degenerate d orbitals Fe's Mössbauer splittings were mostly 1.6 to 3 times too large."}, "notes": ["The gradients are for atoms at rest. Vzz is the tensor's principal value of largest size. A coupling is the size of eQVzz/h, for the isotope's tabulated quadrupole moment Q (Stone, IAEA, INDC(NDS)-0833, 2021). A site's number counts its element's sites in the structure's order.", "Spin–orbit coupling is left out, which can move the gradients at and beside I. In our tests it moved some heavy elements' by next to nothing, and Bi's in Bi₂Se₃ by over half.", "The gradients are those of the magnetic state, whose order, uneven filling of the orbitals or slight distortion can give a site a gradient or an asymmetry that the structure's symmetry forbids. Where it makes a site's atoms differ, the largest is given. An NQR line leaves out the hyperfine field of that order, which would split it.", "The remaining notes are on the crystal's structure and ground state.", "In our tests on five chlorides and bromides, the gap in r²SCAN with a U was up to 1.5 eV too narrow.", "With spin–orbit coupling a gap in r²SCAN+U+rVV10 is usually too narrow, so it needn't be nearer the real one than the gap without.", "r²SCAN+U+rVV10 can choose the wrong magnetic order, or give one to a crystal that really has none.", "With a U, an order of the d orbitals can distort a crystal far more than it really does."], "caution": "The crystal's structure or ground state is in some doubt; see the notes after the results.", "structure": {"cell": {"a": 4.103, "b": 6.697, "c": 7.598, "alpha": 87.46, "beta": 89.98, "gamma": 89.01}, "sites": [["Na", "1a", 0, 0, 0], ["V", "1f", 0.5, 0, 0.5], ["I", "2i", 0.0007, 0.2358, 0.6395], ["I", "2i", 0.4921, 0.2539, 0.2031]], "relaxed_in": "r²SCAN+U+rVV10 (U = 1 eV on V)", "starting_structure": "a calculated one from the Alexandria database"}, "values": {"sites": {"Na": {"Vzz_1e21_V_per_m2": -0.33, "asymmetry": 0.33, "isotope": "23Na", "quadrupole_coupling_size_MHz": 0.836, "highest_NQR_line_MHz": 0.425}, "V": {"Vzz_1e21_V_per_m2": -6.73, "asymmetry": 0.41, "isotope": "51V", "quadrupole_coupling_size_MHz": 8.46, "highest_NQR_line_MHz": 1.78}, "I1": {"Vzz_1e21_V_per_m2": -28.4, "asymmetry": 0.54, "Vzz_axis": "towards a neighbouring Na", "isotope": "127I", "quadrupole_coupling_size_MHz": 473, "highest_NQR_line_MHz": 135}, "I2": {"Vzz_1e21_V_per_m2": 30.4, "asymmetry": 0.25, "Vzz_axis": "towards a neighbouring V", "isotope": "127I", "quadrupole_coupling_size_MHz": 505, "highest_NQR_line_MHz": 150}}}, "ground_state": {"method": "r²SCAN+U+rVV10", "program": "dft", "energy_above_hull_meV_per_atom": 40, "magnetic_order": "ferromagnetic", "kind_of_order_is_decided_in_this_method": false}, "notes_on_the_results": {"notes": ["By Löwdin's projections, I1's p orbital along the axis of Vzz holds 1.89 electrons, and the two across it 1.72 each on average; I2's p orbital along the axis of Vzz holds 1.69 electrons, and the two across it 1.89 each on average. These counts move charge from anions to cations, so they compare only between sites with like neighbours, and to about 0.03 electron. In our tests such counts followed large changes of a gradient, but not always those of about 10%.", "The remaining notes are on the crystal's structure and ground state.", "The crystal's relaxation began in space group P2/m with 6 atoms in the primitive cell, and didn't keep that symmetry.", "The magnetic order is undecided, since the lowest states are too close to rank with confidence.", "The electrons with a U may settle in several states, and this is the lowest that a search found in this cell."]}, "run_times": {"this_property": ["r²SCAN+U+rVV10 single point with electric field gradients (6 atoms, 192 k-points, spin-polarised): 38 s on 16 vCPUs (Intel Xeon).", "r²SCAN+U+rVV10 single point (6 atoms, 192 k-points, spin-polarised): 66 s on 16 vCPUs (Intel Xeon).", "Together these used 28 vCPU-minutes."]}}